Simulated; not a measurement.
{"formula": "YCuZn4", "space_group": "Pmma", "property": "orbital make-up of the electronic states", "method": {"name": "r²SCAN, with Löwdin's projections of the states", "program": "our DFT code", "known_error": "In our tests on 61 crystals, our DFT code and VASP agreed within 0.05 eV on a centre and 1 point on a share nine times in ten, but another choice of orbitals often changes a share by 10 to 60% of itself, and typically moves a centre by 0.1 eV, or by 0.3 for an early metal's d and 0.7 for a metal's p."}, "notes": ["Our DFT code projects the states on free atoms' orbitals, made orthogonal by Löwdin's method, and our own script averages over energy, so counts and shares are approximate.", "A shell's centre is the mean energy of the middle 80% of its filled states, over all its element's atoms, and its marks are the means around their 10% and 90% points. Its count includes its share of the bonds, so a formally empty shell has one too.", "In our tests against measurement (in arXiv:1505.05245 and arXiv:2007.11150), r²SCAN put the d states of Zn and Cd 1.6 to 3.2 eV too high.", "Energies are from the Fermi level, and states are counted down to −12 eV, or −17 for Y 4d and Zn 3d. A shell may have gaps between its marks, so its centre is a mean and needn't be a level. Weight in a distant band can pull a mark far out, and the centre too.", "Densities of states are of both spins, and are converged to about 5%, except beside narrow peaks and in dips. Those at the Fermi level are averaged over about 0.1 eV, so beside a steep edge they take in its tail.", "The d shell of Y is wide enough to take in part of the neighbours' states, so its weight in the filled states and at the Fermi level can be too high."], "caution": "Some of these results are doubtful; see the notes after them.", "structure": {"cell": {"a": 7.202, "b": 4.01, "c": 6.836}, "sites": [["Y", "2e", 0.25, 0, 0.3768], ["Cu", "2e", 0.25, 0, 0.784], ["Zn", "2a", 0, 0, 0], ["Zn", "2f", 0.25, 0.5, 0.0463], ["Zn", "4j", 0.0607, 0.5, 0.6913]], "relaxed_in": "r²SCAN", "starting_structure": "a calculated one from the Alexandria database"}, "values": {"filled_shells": {"Y 4d": {"electrons_per_atom": 2.8, "centre_eV": -1.99, "lower_mark_eV": -5.9, "upper_mark_eV": -0.2}, "Cu 3d": {"electrons_per_atom": 9.8, "centre_eV": -3.53, "lower_mark_eV": -4.4, "upper_mark_eV": -2.8}, "Zn 3d": {"electrons_per_atom": 10.0, "centre_eV": -7.36, "lower_mark_eV": -7.9, "upper_mark_eV": -6.9}}, "states_at_the_fermi_level_per_eV_per_atom": 0.4, "mean_states_per_eV_per_atom_in_ranges_from_the_fermi_level": {"−1.5 to 0 eV": 0.43, "−0.3 to 0 eV": 0.45, "0 to 0.3 eV": 0.36, "0 to 1.5 eV": 0.27}, "shares_at_the_fermi_level_percent": {"Y 4d": 44, "Cu 3d": 3, "Zn 3d": 1, "the rest": 52}, "states_at_the_fermi_level_per_eV_per_atom_of_its_element": {"Y 4d": 1.05, "Cu 3d": 0.065, "Zn 3d": 0.009}}, "ground_state": {"method": "r²SCAN", "program": "our DFT code", "energy_above_hull_meV_per_atom": 65, "magnetic_order": "none"}, "notes_on_the_results": {"notes": ["Within 1.5 eV of the Fermi level the density of states, per eV and atom and averaged over about 0.1 eV, is highest (0.49) at −0.50 eV. Within 1.5 eV of the Fermi level it is lowest (0.21) at +0.85 eV.", "The rest of the states lies in shells that aren't named, such as most elements' outer s, or in no orbital, as between the atoms. At the Fermi level it is so large that the named shells are a poor description. Most metals' empty p shells aren't projected on, so their neighbours' counts and shares take in part of that weight."]}, "run_times": {"this_property": ["Our DFT code, r²SCAN single point with density of states (12 atoms, 225 k-points, 1,440-point k-mesh for the density of states): 18 s on 16 vCPUs (AMD EPYC)."]}}